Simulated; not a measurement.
{"formula": "BaIrZn2Ge", "space_group": "P4/mmm", "property": "optical response and colour of a metal", "method": {"name": "r²SCAN", "program": "dft", "known_error": "In our tests on 21 metals, its reflectance near 633 nm missed the measured one by 4 percentage points in the median, but by 19 to 28 in copper, TiN and AuAl₂, and in an earlier test by 38 in VN."}, "notes": ["The spectrum is that of independent particles, without local fields or spin–orbit coupling. The free electrons' damping isn't calculated, but taken as 0.1 eV. The transitions between bands are smeared by 0.1 eV, and their lifetimes, which would smooth peaks and dips, are left out.", "A reflectance is a flat surface's at normal incidence, and the colour is that of its mirror reflection in daylight. They and ε are means over polarisations. The film is free-standing and has that mean ε, and the sunlight is AM1.5G. The sphere is far smaller than the wavelength, and a value for a range is a mean over photon energy. The dip is the lowest clear local minimum from 390 to 750 nm, and its place is only rough.", "The lowest plasmon is taken as the first energy at which ε₁ rises through zero with an ε₂ under 2, or under 5 if that zero is sharp. The strongest peak of energy loss can lie far higher. Over 8 eV ε₁ often grazes zero, so the plasmon can be many eV wide, and another zero could have counted. Its energy hasn't been tested against measurement."], "structure": {"cell": {"a": 4.902, "c": 4.727}, "sites": [["Ba", "1a", 0, 0, 0], ["Ir", "1d", 0.5, 0.5, 0.5], ["Zn", "2e", 0, 0.5, 0.5], ["Ge", "1c", 0.5, 0.5, 0]], "relaxed_in": "r²SCAN", "starting_structure": "a calculated one from the Alexandria database"}, "values": {"unscreened_plasma_energy_of_free_electrons_eV": 3.2, "least_unscreened_plasma_energy_over_polarisations_eV": 3.0, "polarisation_of_plasmon_and_onset": "along c", "lowest_plasmon_eV": 12.44, "interband_onset_eV": null, "reflectance_percent": {"450 nm": 41, "550 nm": 38, "633 nm": 36, "650 nm": 37}, "permittivity_at_633_nm": {"ε1": 8.0, "ε2": 10}, "dip_in_reflectance": {"wavelength_nm": 620, "reflectance_percent": 36}, "interband_ε2": {"0.5 eV": 1.4, "0.75 eV": 3.8, "1 eV": 9.4, "1.25 eV": 10, "1.5 eV": 10, "2 eV": 9.9, "3 eV": 17, "5 eV": 7.9}, "colour_CIELAB": {"L*": 68, "a*": 0, "b*": -4, "C*": 4}, "sunlight_absorbed_by_an_opaque_piece_percent": 60, "daylight_through_a_10_nm_film_percent": 36, "width_of_hyperbolic_range_eV": 0.0, "absorption_of_a_small_sphere_in_water_um2_per_um3": {"400 to 700 nm": 11, "700 to 1350 nm": 5.4}, "mean_interband_ε2_from_800_to_2500_nm": 7.5}, "ground_state": {"method": "r²SCAN", "program": "dft", "energy_above_hull_meV_per_atom": 71, "magnetic_order": "none"}, "notes_on_the_results": {"notes": ["The free electrons' plasma energy is 3.20 eV (3.0 across c and 3.6 along c). The plasmon is given for light polarised along c, where the crystal conducts best. That polarisation's ε₁ first rises through zero at 0.71 eV, but with an ε₂ of 6.0 that is too damped to count as a plasmon. The lowest zero that is sharp, or has little loss, is the plasmon at 12.44 eV.", "Up to 8 eV, the mean ε₂ of the transitions between bands has local peaks of 13 at 1.8 eV and 17 at 3.0 eV. For light polarised along c, the ε₂ of the transitions between bands is already over 1 at 0.3 eV, the lowest energy that is looked at, so no onset is given. But it falls under 1 higher up. Counting only energies below 5 eV, it stays there longest from 0.38 eV, and that stretch ends at 0.62 eV. A clear window, in which it stays under 1 just above the plasmon, is looked for only where the plasmon lies under 5 eV.", "At 633 nm, depending on the polarisation, it reflects 34% across c and 41% along c, a contrast of 6 points by the unrounded values.", "Between 0.5 and 5 eV, a small sphere of it in water absorbs with its most prominent peak at 0.67 eV, where its cross-section for each volume is 12 μm² per μm³ and ε is −3.6 + 5.8i for the polarisation that absorbs most. By 5 eV that cross-section has risen further, to 62. The sphere's plasmon needs ε₁ near −3.5 and a small ε₂.", "From 3.08 eV to 4.35 eV, ε₁ is negative for one polarisation and positive for another, and that is the widest of several such stretches. But to count as hyperbolic it has to be larger in size than ε₂ in both, and no such range is 0.05 eV wide. Within that stretch it comes nearest at 3.52 eV, where ε is 3.5 + 12i across c and −4.9 + 17i along c."]}, "run_times": {"this_property": ["r²SCAN single point with independent-particle optics (5 atoms, 588 k-points, 294-point k-mesh for the optics, 76 bands, k·p interpolation between the k-points): 40 s on 4 vCPUs (AMD EPYC)."]}}